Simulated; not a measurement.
{"formula": "ZnMn3O10", "space_group": "P-1", "property": "magnetic ground state among collinear orders", "method": {"name": "r²SCAN+U+rVV10 (U = 1.7 eV on Mn)", "program": "dft", "known_error": "On oxides and halides with a U in our tests, it told rightly whether a magnet has a net moment or is an antiferromagnet in 158 of 184, missed measured ordered moments by 0.3 μB on average, and gave an order to 10 of 11 that really have none. Its competing phases and elements may have used any of our builds. Put on one zero, their energies agreed within 0.13 meV per atom in nine of ten, but about one magnetic run in fifty ended in another state."}, "notes": ["The moments are spins alone, and a site's is that within a sphere whose radius is about 0.4 of its atom's shortest bond.", "A label such as Mn1 counts that element's sites, in the structure's order.", "In our tests on oxides, the gap in r²SCAN with a U missed measured ones by 0.5 eV on average, and was about as often too wide as too narrow."], "caution": "Some of these results are doubtful; see the notes after them.", "values": {"magnetic_order": "antiferromagnetic", "kind_of_order_is_decided_in_this_method": false, "net_moment_μB_per_formula_unit": 0.0, "site_moments_μB": {"Mn1": [2.65, -2.65], "Mn2": [2.65, -2.65], "Mn3": [2.65, -2.65], "O2": [0.56, -0.56], "O3": [0.04, -0.04], "O4": [0.56, -0.56], "O6": [0.54, -0.54], "O7": [0.05, -0.05], "O9": [0.04, -0.04], "O10": [0.04, -0.04]}, "list_of_orders": [{"order": "the ground state's order (spins opposed in none of the Mn2–Mn3 pairs at 2.86 Å, none of the Mn1–Mn3 pairs at 2.86 Å and all of the Mn2–Mn3 pairs at 7.30 Å)", "energy_meV_per_magnetic_atom": -18.3}, {"order": "the same order of the metal spins, with other directions of the spins on O (a net 1.0 μB per formula unit)", "energy_meV_per_magnetic_atom": -18.2}, {"order": "the same order of the metal spins, with other directions of the spins on O (a net 0.0 μB per formula unit)", "energy_meV_per_magnetic_atom": -17.8}, {"order": "parallel spins on Mn1, Mn2 and Mn3 with O2, O4 and O6 opposed", "energy_meV_per_magnetic_atom": 0}]}, "structure": {"cell": {"a": 7.568, "b": 7.563, "c": 7.85, "alpha": 114.08, "beta": 82.39, "gamma": 119.93}, "sites": [["Zn", "2i", 0.0219, 0.1039, 0.2175], ["Mn", "2i", 0.1427, 0.7146, -0.0006], ["Mn", "2i", 0.2856, 0.4288, 0.0017], ["Mn", "2i", 0.4281, 0.1431, 0.0006], ["O", "2i", 0.0392, 0.1934, 0.8564], ["O", "2i", 0.0595, 0.468, 0.4966], ["O", "2i", 0.1089, 0.5386, 0.1354], ["O", "2i", 0.2024, 0.0065, 0.5092], ["O", "2i", 0.1953, 0.8788, 0.854], ["O", "2i", 0.2204, 0.1659, 0.4924], ["O", "2i", 0.32, 0.6035, 0.8679], ["O", "2i", 0.2772, 0.279, 0.1476], ["O", "2i", 0.3911, 0.9673, 0.1344], ["O", "2i", 0.46, 0.3144, 0.8658]], "relaxed_in": "r²SCAN+U+rVV10 (U = 1.7 eV on Mn)", "starting_structure": "a calculated one from the Alexandria database"}, "ground_state": {"method": "r²SCAN+U+rVV10", "program": "dft", "energy_above_hull_meV_per_atom": 75}, "notes_on_the_results": {"notes": ["By their coarse meshes of k-points, the list's energies can be several meV off.", "The crystal's relaxation moved far from the starting structure.", "The crystal holds O₂ or O₃ units that are hardly reduced. They gain from oxygen's fitted energy without having reacted, so it looks more stable than it is.", "The magnetic order is undecided, since the lowest states are too close to rank with confidence. One of them has a net moment of 1.0 μB per formula unit, and the values are for another. Spins are parallel out to 5.72 Å, and opposed in all of the Mn2–Mn3 pairs at 7.30 Å and in all of the Mn1–Mn1 pairs at 7.31 Å. The spins form alternating (001) layers, 7.1 Å apart.", "This is the lowest state found from 201 collinear starts. The list's distances and energies, per Mn, are from rougher runs with fewer k-points, on one structure close to the final one. With the two compared states relaxed and with the full k-points, this state lies 14.8 meV per Mn below parallel spins. Spins are opposed in half of the contacts between its O₂ radicals and their nearest Mn atoms, at 3.59 to 3.66 Å. In the list, each spin on O was started as it lies to its nearest metal spin in this state, unless it has other directions. The list leaves out further states.", "In its magnetic order, a distortion shifts atoms by up to 0.02 Å, which is averaged out in the structure that is given."]}}